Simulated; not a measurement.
{"formula": "Sr6Sc2Al4O15", "space_group": "C2", "property": "surface energy and band edges", "of": {"face": "(2 0 1)", "termination": "half a plane of SrO, with SrAlO at 0.83 Å beneath it as cut"}, "method": {"name": "r²SCAN on a slab, with HSE06 for the band edges that are marked so", "program": "dft", "known_error": "In our tests on ten faces, ionisation energies were on average 0.4 eV off in HSE06 and 0.8 in r²SCAN, and up to 1.1 and 1.7 too low (MgO), and seven faces' affinities 0.3 and 0.4 eV off on average, and up to 0.9 and 1.2; the surface energy is untested."}, "notes": ["The band edges are the crystal's own, and leave out the face's states in the gap.", "The cut leaves half of one plane on each side, and a face that ends in a whole plane can have very different values.", "The cut breaks 18.4 Sr–O (2.45 to 2.97 Å) and 4.6 Al–O (1.74 to 1.77 Å) bonds per nm², for the two new faces together.", "The slab is bare and stoichiometric. A learned potential (PET-OMat) chose its cut and starting positions, from which r²SCAN relaxed it, with its middle held. A reconstruction may have been missed.", "The remaining notes are on the crystal's structure and ground state.", "The gap in r²SCAN is typically 20 to 30% too narrow, by our tests."], "caution": "Some of these results are doubtful; see the notes after them.", "structure": {"cell": {"a": 17.215, "b": 5.626, "c": 7.559, "beta": 91.33}, "sites": [["Sr", "2a", 0, 0, 0], ["Sr", "2b", 0, 0.9401, 0.5], ["Sr", "4c", 0.1621, 0.5464, 0.9722], ["Sr", "4c", 0.1736, 0.5268, 0.4983], ["Sc", "4c", 0.1583, 0.0263, 0.2489], ["Al", "4c", 0.0153, 0.5007, 0.2283], ["Al", "4c", 0.1923, 0.0352, 0.7552], ["O", "2a", 0, 0.4846, 0], ["O", "4c", 0.0549, 0.2225, 0.2779], ["O", "4c", 0.0707, 0.6064, 0.6894], ["O", "4c", 0.0874, 0.7222, 0.2537], ["O", "4c", 0.1401, 0.03, 0.9535], ["O", "4c", 0.1616, 0.0296, 0.5303], ["O", "4c", 0.2383, 0.3012, 0.2278], ["O", "4c", 0.2472, 0.3006, 0.7664]], "relaxed_in": "r²SCAN", "starting_structure": "a guess, made by putting other elements into another crystal's structure, and relaxing or resizing it with learned potentials", "slab": {"atoms": 162, "thickness_A": 16.8, "surface_cell": {"a": 5.63, "b": 23.17, "gamma": 90.0}}}, "values": {"surface_energy_J_per_m2": 1.52, "ionisation_energy_eV": 5.12, "electron_affinity_eV": 0.3, "ionisation_energy_hse06_eV": 5.82, "electron_affinity_hse06_eV": 0.04, "gap_at_face_eV": 3.06, "filled_surface_states_above_valence_top_eV": 0.77, "empty_surface_states_below_conduction_bottom_eV": 0.98, "tensile_surface_stress_averaged_over_directions_N_per_m": -0.3, "outer_atoms_move_out_from_slab_middle_A": {"Sr": -0.03, "O": -0.03}}, "ground_state": {"method": "r²SCAN", "program": "dft", "energy_above_hull_meV_per_atom": 0, "magnetic_order": "none"}, "notes_on_the_results": {"notes": ["Those differ slightly, which adds to the error of any difference between the runs, and can by itself fail a check.", "The lowest of the face's empty states lies only 1.28 eV under the vacuum level, and so may reach well outside the face.", "Another cut of this face gives 1.49 J/m², as the mean of its two sides."]}, "run_times": {"this_property": ["The learned potential PET-OMat, first guess at the structure, which DFT may not use (27 atoms): 11 s on 4 vCPUs (Intel Xeon).", "The learned potential PET-OMat, screening and relaxations of candidate slabs, 3 runs (at most 128 atoms): from 3.7 min (1 face) to 20 min (15 faces) on 16 vCPUs (AMD EPYC), summing to 29 min.", "r²SCAN single point, 2 runs (81 atoms, cell with vacuum): 2.1 min (12 k-points) and 15 min (80 k-points) on 16 vCPUs (AMD EPYC).", "r²SCAN single point, 3 runs (27 atoms): from 28 s (36 k-points) to 40 s (48 k-points) on 4 vCPUs (AMD EPYC), summing to 98 s.", "r²SCAN single point, 28 runs: from 13 s (54 atoms, 6 k-points, cell with vacuum) to 2.8 min (81 atoms, 50 k-points, cell with vacuum) on 16 vCPUs, summing to 24 min.", "r²SCAN relaxation in a fixed cell, 13 runs (cell with vacuum): from 31 s (54 atoms, 9 k-points, 6 steps) to 4.2 min (81 atoms, 6 k-points, 10 steps) on 16 vCPUs, summing to 19 min.", "r²SCAN single point with band energies, 6 runs (cell with vacuum): from 1.7 min (81 atoms, 12 k-points, bands at 22 k-points) to 4.2 min (162 atoms, 6 k-points, bands at 14 k-points) on 16 vCPUs, summing to 16 min.", "r²SCAN single point with band energies, 2 runs (27 atoms, bands at 1 k-point): 15 s (15 k-points) and 21 s (30 k-points) on 4 vCPUs (AMD EPYC).", "HSE06 single point with band energies (27 atoms, 15 k-points, bands at 2 k-points): 28 s on 16 vCPUs (AMD EPYC).", "HSE06 single point, 5 runs (cell with vacuum): from 60 s (54 atoms, 6 k-points) to 3.5 min (108 atoms, 3 k-points) on 16 vCPUs, summing to 11 min.", "Together these used 31 vCPU-hours.", "These runs were for 7 cuts of its faces together."]}}